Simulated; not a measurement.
{"formula": "Hf2TiNi4As4", "space_group": "Pm", "property": "band gap", "method": {"name": "HSE06, without phonons or spin–orbit coupling, but for the values that name the coupling", "program": "dft", "known_error": "In our tests HSE06 closed several narrow gaps, of up to 0.3 eV, and an optical one of 0.75 eV. A zero can also be false where the real crystal has a lower symmetry."}, "values": {"band_gap_eV": 0.0, "band_gap_with_spin_orbit_eV": 0.0}, "structure": {"cell": {"a": 6.363, "b": 3.74, "c": 7.114, "beta": 90.27}, "sites": [["Hf", "1a", 0, 0, 0], ["Hf", "1a", 0.4941, 0, 0.142], ["Ti", "1b", 0.5482, 0.5, 0.5146], ["Ni", "1a", 0.4092, 0, 0.7629], ["Ni", "1a", 0.8908, 0, 0.3816], ["Ni", "1b", 0.1769, 0.5, 0.2656], ["Ni", "1b", 0.6611, 0.5, 0.8844], ["As", "1a", 0.2598, 0, 0.4606], ["As", "1a", 0.782, 0, 0.6922], ["As", "1b", 0.2811, 0.5, 0.9246], ["As", "1b", 0.7904, 0.5, 0.2089]], "relaxed_in": "r²SCAN", "starting_structure": "a calculated one from the Open Quantum Materials Database"}, "ground_state": {"method": "r²SCAN", "program": "dft", "energy_above_hull_meV_per_atom": 24, "band_gap_eV": 0.0, "band_gap_with_spin_orbit_eV": 0.0, "magnetic_order": "none"}, "notes_on_the_results": {"notes": ["The valence and conduction bands overlap, by at least 0.37 eV.", "When HSE06 is made self-consistent with spin–orbit coupling, any gap is still under 0.05 eV.", "The remaining notes are on the crystal's structure and ground state.", "The crystal lies 24 meV per atom above another structure of this formula, one from OQMD in space group Pm too but with its atoms arranged differently."]}, "run_times": {"this_property": ["HSE06 single point with band energies (11 atoms, 105 k-points, bands at 15 k-points): 66 s on 16 vCPUs (AMD EPYC).", "HSE06+SOC single point with band energies (11 atoms, 105 k-points, bands at 4 k-points): 5.6 min on 32 vCPUs (AMD EPYC).", "Together these used 3.3 vCPU-hours."]}}